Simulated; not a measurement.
{"formula": "Rb2KLuCl6", "space_group": "Fm-3m", "property": "relaxed structure and formation energy", "method": {"name": "r²SCAN+rVV10", "program": "dft"}, "notes": ["A learned potential took the relaxation's first steps, and DFT finished it. No distortion of lower symmetry was looked for, except any that an order of spins or orbitals brings, so the crystal may be unstable against one.", "The hull is built from a list of measured and predicted phases of these elements, in the same method. Most of those were relaxed by a learned potential and then loosely by DFT, which in a few left the potential's cell as it was.", "The formation energy is relative to bcc Rb, bcc K, hcp Lu (ferromagnetic in r²SCAN+rVV10, unlike the real metal; the moments lower that metal by about 25 meV per Lu atom) and Cl₂ molecules.", "Our list of phases has no other structure of this formula, so none was compared.", "The relaxed crystal is itself among the listed phases, one from the Materials Project.", "The gap of a halide in r²SCAN+rVV10 is typically 25 to 35% too narrow, by our tests."], "structure": {"cell": {"a": 10.907}, "sites": [["Rb", "8c", 0.25, 0.25, 0.25], ["K", "4a", 0, 0, 0], ["Lu", "4b", 0.5, 0.5, 0.5], ["Cl", "24e", 0.2656, 0, 0]], "relaxed_in": "r²SCAN+rVV10", "before_relaxation": {"source": "a calculated one from the Materials Project", "space_group": "Fm-3m", "cell": {"a": 11.149}, "sites": [["Rb", "8c", 0.25, 0.25, 0.25], ["K", "4a", 0, 0, 0], ["Lu", "4b", 0.5, 0.5, 0.5], ["Cl", "24e", 0.2687, 0, 0]]}}, "values": {"formation_energy_eV_per_atom": -2.448, "energy_above_hull_meV_per_atom": 48, "cohesive_energy_eV_per_atom": 3.95, "band_gap_eV": 5.53, "gap_is_direct": true, "least_direct_gap_eV": 5.53, "density_g_per_cm3": 3.06, "volume_Å3_per_atom": 32.43, "magnetic_order": "none", "dimensions_of_bonding": 3, "is_polar": false, "nearest_neighbours_Å": {"Lu–Cl": 2.56, "K–Cl": 2.9, "Rb–Cl": 3.86}, "neighbours": {"Rb": "12 Cl at 3.86 Å [RbCl₁₂ cuboctahedron]", "K": "6 Cl at 2.90 Å [KCl₆ octahedron]", "Lu": "6 Cl at 2.56 Å [LuCl₆ octahedron]", "Cl": "1 Lu at 2.56 Å, 1 K at 2.90 Å and 4 Rb at 3.86 Å"}, "lowest_mixture_of_other_formulas": [{"formula": "Rb3LuCl6", "space_group": "C2/c", "share_of_atoms": 0.667, "formation_energy_eV_per_atom": -2.504, "structure_is_from": "the Materials Project"}, {"formula": "K3LuCl6", "space_group": "P2_1/c", "share_of_atoms": 0.333, "formation_energy_eV_per_atom": -2.482, "structure_is_by_analogy": true}], "energy_above_that_mixture_meV_per_atom": 48}, "notes_on_the_results": {"notes": ["No moments survive from a start with parallel spins.", "The band gap is direct, at Γ."], "on_the_method": {"known_error": "On compounds with a large volume per atom in our tests, it missed measured formation enthalpies by 0.06 eV per atom and volumes by 1.7% on average. Its competing phases and elements may have used any of our builds. Put on one zero, their energies agreed within 0.13 meV per atom in nine of ten, but about one magnetic run in fifty ended in another state."}}, "run_times": {"relaxation_and_ground_state": ["The learned potential PET-MAD, first guess at the structure, which DFT may not use (10 atoms): 15 s on 4 vCPUs (AMD EPYC).", "r²SCAN+rVV10 single point (10 atoms, 3×3×3 k-mesh, spin-polarised): 19 s on 4 vCPUs (Intel Xeon).", "r²SCAN+rVV10 relaxation (10 atoms, 3×3×3 k-mesh, 5 steps): 25 s on 4 vCPUs (Intel Xeon).", "r²SCAN+rVV10 relaxation (10 atoms, 5×5×5 k-mesh, 2 steps): 5 s on 16 vCPUs (Intel Xeon).", "r²SCAN+rVV10 single point with band energies, 2 runs (10 atoms, 3×3×3 k-mesh): 8 s (bands at 2 k-points) and 9 s (bands at 20 k-points) on 4 vCPUs (Intel Xeon).", "Together these used 6.4 vCPU-minutes."]}}